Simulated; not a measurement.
{"formula": "Pd3Pb2S2", "space_group": "R-3m", "property": "plasma frequency and Fermi velocity", "method": {"name": "r²SCAN", "program": "The DFT code and BoltzTraP2 26.3.1", "known_error": "In our tests on 28 metals, its plasma frequencies missed the measured ones by 13% in the median and were mostly too high, most of all in the magnets Fe and FeSn, at 1.7 and 2.6 times the measured."}, "notes": ["BoltzTraP2 interpolated the bands from 3281 irreducible k-points. The sums over the Fermi surface are at 300 K, without spin–orbit coupling. The plasma frequency is Drude's, unscreened. All electrons are taken to have one mean free path λ, which isn't calculated. Correlations that make electrons heavier are left out."], "caution": "The crystal's structure or ground state is in some doubt; see the notes after the results.", "structure": {"cell": {"a": 6.034, "c": 13.865}, "sites": [["Pd", "9d", 0.5, 0, 0.5], ["Pb", "3a", 0, 0, 0], ["Pb", "3b", 0, 0, 0.5], ["S", "6c", 0, 0, 0.2802]], "relaxed_in": "r²SCAN", "starting_structure": "a calculated one from the Open Quantum Materials Database"}, "values": {"plasma_frequency_eV": 1.77, "rms_fermi_velocity_1e5_m_per_s": 3.14, "resistivity_times_mean_free_path_1e-16_ohm_m2": 64.3, "lowest_plasma_frequency_eV": 1.61, "highest_plasma_frequency_eV": 2.05, "resistivity_times_mean_free_path_along_best_axis_1e-16_ohm_m2": 55.7, "resistivity_times_mean_free_path_along_worst_axis_1e-16_ohm_m2": 69.6}, "ground_state": {"method": "r²SCAN", "program": "dft", "energy_above_hull_meV_per_atom": 9, "magnetic_order": "none"}, "notes_on_the_results": {"notes": ["The plasma frequency is 1.61 eV in the ab plane and 2.05 along c, with a root mean square of 1.77. On their own k-mesh, these sums have 0.25 states per eV and atom at the Fermi level.", "The resistivity times λ is 69.6 × 10⁻¹⁶ Ω m² in the ab plane and 55.7 along c, with a harmonic mean of 64.3.", "The remaining notes are on the crystal's structure and ground state.", "The crystal lies 9 meV per atom above another structure of this formula, one built by analogy with a form of Pd₃Pb₂Te₂, in space group Pmmn."]}, "run_times": {"this_property": ["r²SCAN single point with band energies (7 atoms, 7×7×7 k-mesh, bands at 65 k-points): 23 s on 4 vCPUs (AMD EPYC).", "r²SCAN single point with band energies, 9 runs (7 atoms, 7×7×7 k-mesh): from 9 s (bands at 189 k-points) to 24 s (bands at 1,156 k-points) on 16 vCPUs (AMD EPYC), summing to 2.1 min.", "BoltzTraP2, band interpolation and Boltzmann transport, 4 runs (7 atoms, 6 bands): from 7 s (65 irreducible k-points) to 18 s (1,156 irreducible k-points) on 4 vCPUs (AMD EPYC), summing to 41 s.", "BoltzTraP2, band interpolation and Boltzmann transport (7 atoms, 6 bands, 3,281 irreducible k-points): 47 s on 32 vCPUs (AMD EPYC).", "Together these used 63 vCPU-minutes."]}}